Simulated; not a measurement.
{"formula": "Nb3GeC2", "space_group": "P6_3/mmc", "property": "plasma frequency and Fermi velocity", "method": {"name": "r²SCAN", "program": "The DFT code and BoltzTraP2 26.3.1", "known_error": "In our tests on 28 metals, its plasma frequencies missed the measured ones by 13% in the median and were mostly too high, most of all in the magnets Fe and FeSn, at 1.7 and 2.6 times the measured."}, "notes": ["BoltzTraP2 interpolated the bands from 4704 irreducible k-points. The sums over the Fermi surface are at 300 K, without spin–orbit coupling. The plasma frequency is Drude's, unscreened. All electrons are taken to have one mean free path λ, which isn't calculated. Correlations that make electrons heavier are left out."], "structure": {"cell": {"a": 3.162, "c": 18.405}, "sites": [["Nb", "2a", 0, 0, 0], ["Nb", "4f", "1/3", "2/3", 0.1369], ["Ge", "2b", 0, 0, 0.25], ["C", "4f", "1/3", "2/3", 0.5713]], "relaxed_in": "r²SCAN", "starting_structure": "a calculated one from the Open Quantum Materials Database"}, "values": {"plasma_frequency_eV": 4.49, "rms_fermi_velocity_1e5_m_per_s": 4.71, "resistivity_times_mean_free_path_1e-16_ohm_m2": 12.6, "lowest_plasma_frequency_eV": 4.09, "highest_plasma_frequency_eV": 4.68, "resistivity_times_mean_free_path_along_best_axis_1e-16_ohm_m2": 11.5, "resistivity_times_mean_free_path_along_worst_axis_1e-16_ohm_m2": 15.5}, "ground_state": {"method": "r²SCAN", "program": "dft", "energy_above_hull_meV_per_atom": 33, "magnetic_order": "none"}, "notes_on_the_results": {"notes": ["The plasma frequency is 4.68 eV in the ab plane and 4.09 along c, with a root mean square of 4.49. On their own k-mesh, these sums have 0.46 states per eV and atom at the Fermi level.", "The resistivity times λ is 11.5 × 10⁻¹⁶ Ω m² in the ab plane and 15.5 along c, with a harmonic mean of 12.6."]}, "run_times": {"this_property": ["r²SCAN single point with band energies (12 atoms, 441 k-points, bands at 54 k-points): 19 s on 4 vCPUs (AMD EPYC).", "r²SCAN single point with band energies, 13 runs (12 atoms, 441 k-points): from 10 s (bands at 144 k-points) to 35 s (bands at 1,568 k-points) on 16 vCPUs (AMD EPYC), summing to 4.1 min.", "BoltzTraP2, band interpolation and Boltzmann transport, 5 runs (12 atoms): from 5 s (7 bands, 54 irreducible k-points) to 31 s (8 bands, 1,800 irreducible k-points) on 4 vCPUs (AMD EPYC), summing to 57 s.", "BoltzTraP2, band interpolation and Boltzmann transport (12 atoms, 8 bands, 4,704 irreducible k-points): 4.2 min on 32 vCPUs (AMD EPYC).", "Together these used 3.5 vCPU-hours."]}}